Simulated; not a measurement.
{"formula": "Sc3TiIn4", "space_group": "P4/mmm", "property": "a calculation that gave no result", "of": {"calculation": "magnetocrystalline anisotropy", "settings": {"functional": "r2SCAN", "self-consistent": false}}, "method": {"name": "magnetocrystalline anisotropy, for the crystal as relaxed in r²SCAN", "program": "dft"}, "notes": ["The remaining notes are on the crystal's structure and ground state.", "r²SCAN can give a metal moments that are too large, or that the real one lacks, and can choose the wrong order."], "structure": {"cell": {"a": 3.132, "c": 17.513}, "sites": [["Sc", "1a", 0, 0, 0], ["Sc", "2g", 0, 0, 0.2542], ["Ti", "1b", 0, 0, 0.5], ["In", "2h", 0.5, 0.5, 0.1271], ["In", "2h", 0.5, 0.5, 0.3816]], "relaxed_in": "r²SCAN", "starting_structure": "a calculated one from the Alexandria database"}, "ground_state": {"method": "r²SCAN", "program": "dft", "energy_above_hull_meV_per_atom": 10, "magnetic_order": "ferrimagnetic"}, "notes_on_the_results": {"notes": ["The anisotropy is not settled, since the spins' response to spin–orbit coupling could not be solved."]}, "run_times": {"this_calculation": ["r²SCAN single point with force-theorem magnetic anisotropy, stopped by an error (8 atoms, 288 k-points, spin-polarised): 27 s on 16 vCPUs (AMD EPYC)."]}}